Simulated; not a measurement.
{"formula": "ZnSnP2", "space_group": "I-42d", "property": "self-trapping of a carrier as a small polaron", "of": {"carrier": "hole"}, "method": {"name": "r²SCAN supercell at one k-point, searched from several distortions in PBEsol, with the carrier's self-interaction avoided by taking its energy from an orbital of the distorted, neutral cell and its forces from a run with a twentieth of it", "program": "VASP 6.6.1, with our DFT code for the permittivities", "known_error": "In 34 cases in oxides and halides, of which only three were free holes, it agreed with measurement on whether a carrier traps itself."}, "notes": ["The values leave out spin–orbit coupling.", "The remaining notes are on the crystal's structure and ground state.", "The gap in r²SCAN is typically 20 to 30% too narrow, by our tests."], "caution": "Some of these results are doubtful; see the notes after them.", "structure": {"cell": {"a": 5.65, "c": 11.325}, "sites": [["Zn", "4a", 0, 0, 0], ["Sn", "4b", 0, 0, 0.5], ["P", "8d", 0.2283, 0.25, 0.125]], "relaxed_in": "r²SCAN", "starting_structure": "a calculated one from the Materials Project"}, "values": {"trapping_energy_eV": 0.0}, "ground_state": {"method": "r²SCAN", "program": "our DFT code", "energy_above_hull_meV_per_atom": 0, "magnetic_order": "none"}, "notes_on_the_results": {"notes": ["The supercell has 48 atoms, and its images lie 10.6 Å apart. In that cell, at one mean-value k-point, away from Γ, VASP relaxed one starting distortion with PBEsol, in which it never bound the hole, and then that one with r²SCAN. In r²SCAN, at that k-point, the undistorted cell's highest filled orbital is 65% on P, 21% on Zn and 13% on Sn, counting only what lies within spheres about the atoms.", "No self-trapped hole was found. From the likeliest starting structure it spread too far to count as localised in both functionals, even when the forces that it exerts on the atoms were artificially increased. So the trapping energy is given as 0. A large polaron, wider than the cell, isn't ruled out.", "A starting distortion around a single atom was calculated for P, and for no other element. The valence-band top is mixed with Zn's 3d levels, which r²SCAN puts too high. That favours a free hole, so a hole that would trap itself may have been missed."]}, "run_times": {"this_property": ["Our DFT code, r²SCAN single point (8 atoms, 75 k-points): 4 s on 4 vCPUs (AMD EPYC 9R45).", "Our DFT code, r²SCAN DFPT Γ-point phonons, permittivity and Born charges with their ground state (8 atoms, 147 k-points, 8×8×8 k-mesh for the density and further k-points of its own for the field's response): 30 s on 16 vCPUs (AMD EPYC)."]}}